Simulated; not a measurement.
{"formula": "Ti5MoPt4", "space_group": "P4/mmm", "property": "plasma frequency and Fermi velocity", "method": {"name": "r²SCAN", "program": "The DFT code and BoltzTraP2 26.3.1", "known_error": "In our tests on 28 metals, its plasma frequencies missed the measured ones by 13% in the median and were mostly too high, most of all in the magnets Fe and FeSn, at 1.7 and 2.6 times the measured."}, "notes": ["BoltzTraP2 interpolated the bands from 15200 irreducible k-points. The sums over the Fermi surface are at 300 K, without spin–orbit coupling, averaged over magnetic domains. The plasma frequency is Drude's, unscreened. All electrons are taken to have one mean free path λ, which isn't calculated. Correlations that make electrons heavier are left out.", "These are the figures of the magnetic order that is given, and can change much with that order."], "caution": "The crystal's structure or ground state is in some doubt; see the notes after the results.", "structure": {"cell": {"a": 3.28, "c": 14.593}, "sites": [["Ti", "1a", 0, 0, 0], ["Ti", "2g", 0, 0, 0.1977], ["Ti", "2g", 0, 0, 0.4013], ["Mo", "1d", 0.5, 0.5, 0.5], ["Pt", "2h", 0.5, 0.5, 0.0973], ["Pt", "2h", 0.5, 0.5, 0.2929]], "relaxed_in": "r²SCAN", "starting_structure": "a calculated one from the Alexandria database"}, "values": {"plasma_frequency_eV": 3.94, "rms_fermi_velocity_1e5_m_per_s": 3.11, "resistivity_times_mean_free_path_1e-16_ohm_m2": 11.4, "lowest_plasma_frequency_eV": 2.92, "highest_plasma_frequency_eV": 4.36, "resistivity_times_mean_free_path_along_best_axis_1e-16_ohm_m2": 9.35, "resistivity_times_mean_free_path_along_worst_axis_1e-16_ohm_m2": 20.1}, "ground_state": {"method": "r²SCAN", "program": "dft", "energy_above_hull_meV_per_atom": 97, "magnetic_order": "antiferromagnetic"}, "notes_on_the_results": {"notes": ["The plasma frequency is 4.36 eV in the ab plane and 2.92 along c, with a root mean square of 3.94. On their own k-mesh, these sums have 0.97 states per eV and atom at the Fermi level.", "The resistivity times λ is 9.35 × 10⁻¹⁶ Ω m² in the ab plane and 20.1 along c, with a harmonic mean of 11.4.", "The remaining notes are on the crystal's structure and ground state.", "DFT often gives a metal weak moments that the real one lacks, so this one's may not be real.", "In its magnetic order, a distortion strains the crystal by up to 0.2%, which is averaged out in the structure that is given."]}, "run_times": {"this_property": ["r²SCAN single point with band energies, 84 runs (20 atoms, 288 k-points, spin-polarised): from 39 s (bands at 56 k-points) to 4.7 min (bands at 324 k-points) on 16 vCPUs, summing to 2.2 h.", "BoltzTraP2, band interpolation and Boltzmann transport, 5 runs (20 atoms, 36 bands): from 6 s (56 irreducible k-points) to 46 s (2,050 irreducible k-points) on 4 vCPUs (AMD EPYC), summing to 82 s.", "BoltzTraP2, band interpolation and Boltzmann transport, 2 runs (20 atoms, 36 bands): 2.3 min (5,670 irreducible k-points) and 20 min (15,200 irreducible k-points) on 32 vCPUs.", "Together these used 47 vCPU-hours."]}}